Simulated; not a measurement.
{"title": "Co-reactant's ligand exchange, on amorphous InGaZnO₄ with 6.9 OH per nm²: first InCl₃ monomer binds at O–H and loses Cl as HCl; and in this step H₂O replaces the grafted group's Cl with OH, releasing HCl", "sort": "co-reactant's ligand exchange", "process": "Steps of this sort occur in a co-reactant's half-cycle of atomic layer deposition. These molecules and this surface are one of many combinations that were calculated for comparison, and need not be a working process.", "equation": "O–InCl₂* + H₂O → O–InCl(OH)* + HCl", "notation": "A star marks what is bound to the surface. The atoms before a grafted atom count the surface's hydrogens that its ligands have taken, and it may be bonded to more.", "surface": "amorphous InGaZnO₄ with 6.9 OH per nm², carrying the product of O–H* + InCl₃ → O–InCl₂* + HCl. Its In atom is bonded to three O of the face's own", "molecules": ["InCl₃, indium trichloride", "H₂O, water", "HCl, hydrogen chloride"], "series": [{"series": "on several surfaces: first InCl₃ monomer binds at X–H and loses Cl as HCl; and in this step H₂O replaces the grafted group's Cl with OH, releasing HCl", "what_changes": "the surface", "here": "amorphous InGaZnO₄ with 6.9 OH per nm²"}, {"series": "on amorphous InGaZnO₄ with 6.9 OH per nm²: first MCl₃ binds at O–H and loses Cl as HCl; and in this step H₂O replaces the grafted group's Cl with OH, releasing HCl", "what_changes": "the central atom M", "here": "In"}, {"series": "on amorphous InGaZnO₄ with 6.9 OH per nm²: first InL₃ binds at O–H and loses L as HL; and in this step H₂O replaces the grafted group's L with OH, releasing HL", "what_changes": "the ligand L", "here": "Cl"}], "method": {"slab": "The slab was cut from a glass that the learned potential PET-MAD-S 1.6 quenched from the melt, and that r²SCAN+rVV10 relaxed to zero stress. Its lower part is held, and carries three split water molecules. That potential placed the water, and annealed the slab, and r²SCAN+rVV10 then chose among several forms. This is one patch of 1.2 nm² of one glass, whose sites differ from each other and from other patches'. For this record DFT relaxed all but the 49 held atoms of the slab's 107 (Ga₁₂In₁₃Zn₁₂H₁₃O₅₅Cl₂), in a periodic cell of 10.83 by 10.76 Å at 88° (1.16 nm²) that is 27.5 Å high.", "dft": "Plane-wave PAW DFT in our DFT code, with a cutoff of 540 eV (around which the plane waves fade out), the Γ point alone, Gaussian smearing of 0.01 eV and a dipole correction. Each gas is one molecule in a box, at the same cutoff. Structures were converged on r²SCAN+rVV10's own forces, to 0.03 eV/Å unless a doubt says otherwise, by our optimiser, in which a learned potential only chooses the next point. Each energy is then a single point with a search for lower electronic states, magnetic ones included. The values in HSE06-D3(BJ), rev-vdW-DF2, RPBE and ωB97M-V are such single points on r²SCAN+rVV10's structures, and not those methods' own minima or saddles. RPBE has no dispersion term, so can put a state that dispersion binds, as it does a large adsorbed molecule, far too high.", "search": "Paths were searched with the potential PET-MAD (PET-MAD-S 1.6, learned from r²SCAN without spin), with D3(BJ) added. From 6 choices of reacting atoms it relaxed 232 poses with the bonds half made, tried to climb from 43 of them to saddles, and drove the bonds from 20 other starts, and found 13 paths, repeats included. The choices were of these sorts: at the grafted In, with the molecule's hydrogen going straight to the Cl; at the grafted In, with the molecule's proton passed on by an OH bonded to two Zn; at the grafted In, with the molecule's proton passed on by an OH bonded to one In and one Zn; at the grafted In, with the molecule's proton passed on by an OH bonded to one Ga. A second learned potential made 152 further searches for saddles and relaxed 200 poses of the adsorbed gas. The path that is given began as the second potential's proposal. 6 of the lowest paths were then tried in DFT. The record gives one that runs downhill from the gas if there is one, and otherwise the lowest, preferring those without side reactions. A lower path, or another reaction altogether, may exist. Any barrier between the gas and the path's start wasn't searched for in DFT.", "zero_point_terms": "They are harmonic, from the vibrations of 15 atoms at and around the reacting bonds, with all the others held. Each is for r²SCAN+rVV10's own states, and needn't suit a method whose value is between others.", "warnings": "The optimiser's points go through the program's interface for dynamics, which can warn of a trajectory's energy whenever the search jumps to an unrelated structure. A real change of electronic state at a given structure shows against its single point, and is then listed as a doubt."}, "known_errors": ["This sort of step missed our check against measurements. Against 4 measured apparent activation energies, of silanes with silica's OH and of water with Al–CH₃, with zero-point terms added, r²SCAN+rVV10 was off by 0.27 eV on average (31% of their mean size), and too low in 2. On the same structures the error was 0.26 eV (30%) in HSE06-D3(BJ), 0.28 eV (33%) in rev-vdW-DF2, 0.48 eV (56%) in RPBE. Of 5 differences over 0.3 eV between those cases, r²SCAN+rVV10 had the right sign in 3, and was off by 0.45 eV (55%) on average. One reference was measured in supercritical CO₂, and one is our slope through two measured rates. No barrier of a metal precursor, or on a nitride, was checked. As a rough test of energies, one molecule's ligand exchanges in r²SCAN+rVV10 released this share of a whole cycle's measured heat, which includes the film's condensation: 72% for Al₂O₃.", "In 97 random steps of this kind, searched with one potential, a second search with twice the tries found a path more than 0.1 eV lower, or one with no barrier, in 16, where barriers averaged 0.9 eV. Three slower ones hadn't ended, and neither search can find a mechanism that wasn't among its routes.", "On our structures, mostly of non-metals, VASP's single points repeated 133 of r²SCAN+rVV10's barriers to 0.008 eV on average (1% of their mean size), and 159 reaction energies to 0.012 eV (1%). A finer k-mesh moved such values by under 0.01 eV on average (under 1%), and by 0.17 eV at most.", "Energies are electronic ones, extrapolated to no smearing, with no zero-point, thermal or entropy terms and no spin–orbit coupling. They hold for this slab and coverage, and the slab's size wasn't varied for this case."], "doubts": ["Some of these results are doubtful; see the notes after them."], "reacting_bonds": {"site_and_mechanism": "at the grafted In, with the molecule's hydrogen going straight to the Cl", "bonds_to_form": ["H109–Cl106", "In105–O108"], "bonds_to_break": ["O108–H109"], "bonds_free_to_break_or_stay": ["Zn62–Cl106", "In105–Cl106"]}, "outcome": "No saddle was found. The atoms were dragged into the product's bonding, and fell out of it when they were let go. So as far as it was followed, the step needs only the rise to the products apart. The rest of the way to the gas wasn't calculated.", "values": [{"quantity": "rise with no saddle", "definition": "The energy of the products apart less that of the adsorbed complex. r²SCAN+rVV10 found no saddle on the way. The other methods didn't test for one.", "eV": {"r²SCAN+rVV10": 1.72, "HSE06-D3(BJ)": 1.71, "rev-vdW-DF2": 1.48, "RPBE": 0.87, "ωB97M-V": 1.65}, "agreement": "The slab's 4 methods with dispersion span 0.24 eV, or 14% of r²SCAN+rVV10's value.", "zero_point_term_to_add_eV": {"r²SCAN+rVV10": -0.15}}, {"quantity": "adsorption energy", "definition": "The energy of the adsorbed complex less that of the reactants apart. It's negative where the gas binds, before it reacts. Only places near the reacting sites were searched.", "eV": {"r²SCAN+rVV10": -1.15, "HSE06-D3(BJ)": -1.03, "rev-vdW-DF2": -0.97, "RPBE": -0.49, "ωB97M-V": -1.03}, "agreement": "The slab's 4 methods with dispersion agree on the sign, and span 0.18 eV, or 16% of r²SCAN+rVV10's value. RPBE, without dispersion, has the same sign as r²SCAN+rVV10.", "zero_point_term_to_add_eV": {"r²SCAN+rVV10": 0.13}}, {"quantity": "reaction energy", "definition": "The energy of the products apart less that of the reactants apart. It's negative where the step releases energy. The surface after was relaxed from this path's end, and may not be in its lowest form.", "eV": {"r²SCAN+rVV10": 0.57, "HSE06-D3(BJ)": 0.68, "rev-vdW-DF2": 0.51, "RPBE": 0.38, "ωB97M-V": 0.62}, "agreement": "The slab's 4 methods with dispersion agree on the sign, and span 0.17 eV, or 30% of r²SCAN+rVV10's value. RPBE, without dispersion, has the same sign as r²SCAN+rVV10.", "zero_point_term_to_add_eV": {"r²SCAN+rVV10": -0.02}}], "notes": ["A separate search over sites and conformers found no product of this equation alone that lies more than 0.05 eV below this path's."], "states": {"about": "All of these are r²SCAN+rVV10's, unless a key names another method. An atom's number is its place in the cell, and a bonded neighbour is any atom within about 1.3 times the sum of the covalent radii, which at a saddle can be a mere contact. Energies count from the surface before the step, with any arriving gas far away. Stiff vibrations are the harmonic ones above 1300 cm⁻¹, of the atoms around the reacting bonds alone. A slab's gap and edges are those of the whole thin slab at its k-points, surface states and underside included, so they aren't the material's own. Where a molecule has no bound empty level, its LUMO is a state of its box. The dipole is the whole cell's, and is positive where its positive end is on top.", "in_order": [{"state": "the surface before the step", "is": "a minimum", "lengths_Å": {"Zn62–Cl106": 2.53, "In105–Cl106": 2.46}, "stiff_vibrations_per_cm": [3809, 3859], "bonded_neighbours_Å": {"Zn62": "O74 1.87, O94 1.90, O100 1.98, Cl106 2.53", "In105": "O71 2.12, O76 2.17, O77 2.32, Cl107 2.41, Cl106 2.46", "Cl106": "In105 2.46, Zn62 2.53"}, "bader_charges_e": {"Zn62": 1.34, "In105": 1.85, "Cl106": -0.62}, "gap_eV": {"r²SCAN+rVV10": 2.12, "HSE06-D3(BJ)": 3.28}, "band_edges_from_the_vacuum_eV": {"r²SCAN+rVV10": {"highest_filled": -6.64, "lowest_empty": -4.53}, "HSE06-D3(BJ)": {"highest_filled": -7.5, "lowest_empty": -4.21}}, "dipole_e_Å": -0.68}, {"state": "the arriving gas", "is": "a molecule of H₂O", "lengths_Å": {"O108–H109": 0.96}, "stiff_vibrations_per_cm": [1642, 3811, 3913], "bonded_neighbours_Å": {"O108": "H109 0.96, H110 0.96", "H109": "O108 0.96"}, "bader_charges_e": {"O108": -1.13, "H109": 0.57}, "homo_lumo_gap_eV": {"r²SCAN+rVV10": 7.22, "HSE06-D3(BJ)": 7.97}}, {"state": "the adsorbed complex", "is": "a minimum off the path, the lowest that was found with the gas whole, which may lie at another site", "energy_eV": -1.15, "lengths_Å": {"O108–H109": 1.0, "O108–In105": 2.25, "H109–O66": 1.63}, "stiff_vibrations_per_cm": [1660, 3001, 3625, 3803, 3850], "bonded_neighbours_Å": {"O66": "H102 0.98, Ga81 1.80", "In105": "O71 2.20, O108 2.25, O77 2.27, O76 2.32, Cl107 2.41, Cl106 2.52", "O108": "H110 0.97, H109 1.00, In105 2.25", "H109": "O108 1.00"}, "bader_charges_e": {"O66": -1.27, "In105": 1.89, "O108": -1.23, "H109": 0.66, "sum over the atoms from the gas": 0.04}, "gap_eV": {"r²SCAN+rVV10": 2.09, "HSE06-D3(BJ)": 3.26}, "dipole_e_Å": -0.79}, {"state": "the path's start", "is": "a minimum", "energy_eV": -0.92, "lengths_Å": {"H109–Cl106": 2.02, "In105–O108": 2.15, "O108–H109": 0.99, "Zn62–Cl106": 2.29, "In105–Cl106": 4.33}}, {"state": "the path's end", "is": "no minimum, but the point to which the atoms were dragged", "energy_eV": 0.42, "lengths_Å": {"H109–Cl106": 1.28, "In105–O108": 2.12, "O108–H109": 3.14, "Zn62–Cl106": 4.66, "In105–Cl106": 5.32}, "other_bonds_since_the_reactants": "Zn62–O68 and Ga70–O108 formed"}, {"state": "the surface after the step", "is": "a minimum", "lengths_Å": {"In105–O108": 2.11}, "stiff_vibrations_per_cm": [3455, 3817, 3867], "bonded_neighbours_Å": {"Zn62": "O74 1.88, O94 1.91, O100 1.99, O68 2.15", "In105": "O108 2.11, O71 2.14, O76 2.21, O77 2.28, Cl107 2.37", "O108": "H110 0.98, Ga70 2.04, In105 2.11"}, "bader_charges_e": {"Zn62": 1.33, "In105": 1.89, "O108": -1.26}, "gap_eV": {"r²SCAN+rVV10": 2.1, "HSE06-D3(BJ)": 3.28}, "band_edges_from_the_vacuum_eV": {"r²SCAN+rVV10": {"highest_filled": -6.64, "lowest_empty": -4.54}, "HSE06-D3(BJ)": {"highest_filled": -7.52, "lowest_empty": -4.24}}, "dipole_e_Å": -0.73, "other_bonds_since_the_reactants": "Zn62–O68 and Ga70–O108 formed"}, {"state": "the leaving gas", "is": "a molecule of HCl", "lengths_Å": {"H109–Cl106": 1.28}, "stiff_vibrations_per_cm": [2972], "bonded_neighbours_Å": {"Cl106": "H109 1.28", "H109": "Cl106 1.28"}, "bader_charges_e": {"Cl106": -0.29, "H109": 0.29}, "homo_lumo_gap_eV": {"r²SCAN+rVV10": 7.77, "HSE06-D3(BJ)": 8.29}}]}, "structures": {"about": "Positions in Å of the reacting groups and the atoms that hold them, with the vacuum along +z. The slab is periodic in its plane, so two bonded atoms may be printed a cell apart. The minima and saddles are r²SCAN+rVV10's.", "the path's start": "Zn62 9.94 1.12 17.05; O68 12.46 1.34 14.61; Ga70 8.39 3.34 14.98; O71 6.47 0.25 15.54; O74 9.50 1.94 15.38; O76 4.00 3.00 16.28; O77 6.54 2.94 15.03; O94 9.28 -0.67 17.37; O100 11.96 1.12 17.24; In105 5.68 1.77 16.81; Cl106 9.45 2.53 18.79; Cl107 4.79 0.52 18.61; O108 6.69 3.31 17.91; H109 7.56 3.10 18.33; H110 6.71 4.29 17.63", "the surface after the step": "Zn62 10.49 1.11 16.73; O68 12.05 1.29 15.26; Ga70 8.34 3.42 15.29; O71 6.52 0.32 15.51; O74 9.39 1.93 15.44; O76 4.10 3.03 16.32; O77 6.48 3.01 14.85; O94 9.99 -0.57 17.49; O100 11.75 2.09 17.91; In105 5.96 1.94 16.80; Cl107 5.17 0.84 18.74; O108 7.61 3.21 17.18; H110 7.30 4.08 17.49"}, "notes_on_the_results": {"doubts": ["Another proposed path, which might be lower, came to nothing in DFT. The path has a hump, at which no saddle was found.", "The path starts where In105–Cl106 parted already. No path up to there was converged, so a higher saddle may come first."]}, "run_times": ["search for the lowest product with the learned potential PET-MAD and D3(BJ), 2 runs (109 to 110 atoms): 470 to 561 s each on 16 vCPUs (AMD EPYC).", "first guesses at the step's saddles with the learned potential PET-MAD and D3(BJ), 2 runs (109 to 110 atoms): 531 to 622 s each on 16 vCPUs (AMD EPYC).", "relaxations with a learned potential, and not DFT, 3 runs (107 to 110 atoms): 34 to 46 s each on one shared H100.", "checks of the proposed structures with the learned potential PET-MAD and D3(BJ), 3 runs (109 to 110 atoms): 30 to 360 s each on 8 vCPUs (AMD EPYC, Intel Xeon).", "r²SCAN+rVV10 relaxation in our DFT code, with the learned potential PET-MAD choosing the steps, 15 runs (105 to 110 atoms): 41 to 173 s each on 16 vCPUs (AMD EPYC, Intel Xeon).", "r²SCAN+rVV10 single point in our DFT code, with a search for lower electronic states, 17 runs (105 to 110 atoms): 47 to 235 s each on 16 vCPUs (AMD EPYC, AMD EPYC 9R45, Intel Xeon, Intel Xeon 6975P-C).", "r²SCAN+rVV10 relaxation of a molecule in our DFT code, with the learned potential PET-MAD choosing the steps, 3 runs (2 to 4 atoms): 12 to 45 s each on 8 vCPUs (AMD EPYC, Intel Xeon).", "r²SCAN+rVV10 single point of a molecule in our DFT code, with a search for lower electronic states, 3 runs (2 to 4 atoms): 15 to 101 s each on 8 vCPUs (AMD EPYC, Intel Xeon).", "search for the step's paths with the learned potential PET-MAD and D3(BJ) (110 atoms): 6,773 s on 16 vCPUs (AMD EPYC).", "searches for saddles and their ends with a learned potential, and not DFT, 3 runs (110 atoms): 34 to 613 s each on one shared H100.", "turning groups about their bonds, with no energies: 3 s on 4 vCPUs (Intel Xeon).", "r²SCAN+rVV10 search for saddles and their ends in our DFT code, with the learned potential PET-MAD choosing the steps (110 atoms): 3,640 s on 16 vCPUs (AMD EPYC).", "rev-vdW-DF2 single point of a molecule in our DFT code, with a search for lower electronic states, 2 runs (2 to 3 atoms): 11 to 39 s each on 8 vCPUs (AMD EPYC, Intel Xeon).", "RPBE single point of a molecule in our DFT code, with a search for lower electronic states, 2 runs (2 to 3 atoms): 6 to 50 s each on 8 vCPUs (AMD EPYC, Intel Xeon).", "HSE06-D3(BJ) single point of a molecule in our DFT code, with a search for lower electronic states, 2 runs (2 to 3 atoms): 12 to 86 s each on 8 vCPUs (AMD EPYC, Intel Xeon).", "ωB97M-V single point of a molecule in our DFT code, with a search for lower electronic states, 2 runs (2 to 3 atoms): 34 to 109 s each on 8 vCPUs (AMD EPYC, Intel Xeon).", "rev-vdW-DF2 single point in our DFT code, with a search for lower electronic states (107 atoms): 70 s on 16 vCPUs (Intel Xeon).", "RPBE single point in our DFT code, with a search for lower electronic states (107 atoms): 43 s on 16 vCPUs (AMD EPYC).", "HSE06-D3(BJ) single point in our DFT code, with a search for lower electronic states (107 atoms): 25 s on one H100.", "ωB97M-V single point in our DFT code, with a search for lower electronic states (107 atoms): 27 s on one H100.", "rev-vdW-DF2 single points on 2 structures in our DFT code, with a search for lower electronic states (110 atoms): 96 s on 16 vCPUs (AMD EPYC).", "RPBE single points on 2 structures in our DFT code, with a search for lower electronic states (110 atoms): 116 s on 16 vCPUs (Intel Xeon).", "HSE06-D3(BJ) single points on 2 structures in our DFT code, with a search for lower electronic states (110 atoms): 31 s on one H100.", "ωB97M-V single points on 2 structures in our DFT code, with a search for lower electronic states (110 atoms): 51 s on one H100.", "r²SCAN+rVV10 force constants by finite differences in our DFT code, 3 runs (107 to 110 atoms): 725 to 1,387 s each on 16 vCPUs (Intel Xeon).", "r²SCAN+rVV10 force constants by finite differences in our DFT code, 2 runs (2 to 3 atoms): 35 to 84 s each on 8 vCPUs (AMD EPYC, Intel Xeon)."]}